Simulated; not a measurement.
{"formula": "C8H18BBr2NO2", "space_group": "P-1", "property": "refractive index and optical absorption", "method": {"name": "r²SCAN+rVV10 by independent particles, moved to HSE06's gap, without excitons, local fields, phonons or spin–orbit coupling", "program": "dft", "known_error": "In our tests on three crystals of molecules or rare-gas atoms the refractive index was 6 to 9% too high, partly because their relaxed cells are denser than the measured ones."}, "notes": ["The onsets rest on HSE06's gap, which is too narrow in such crystals, and leave out excitons, which lower a real edge and so take back much of that error, or reverse it. In our two tests, that gap lay 0.3 and 0.4 eV above the measured edge of absorption.", "Coordinates of k are in the reciprocal axes of the conventional cell.", "The remaining notes are on the crystal's structure and ground state.", "In a crystal of molecules, the gap in r²SCAN+rVV10 was typically 35 to 45% narrower than by G₀W₀ in our tests."], "structure": {"cell": {"a": 6.763, "b": 9.392, "c": 10.38, "alpha": 103.44, "beta": 101.34, "gamma": 99.28}, "sites": [["C", "2i", 0.0787, 0.1123, 0.3834], ["C", "2i", 0.0566, 0.6991, 0.7293], ["C", "2i", 0.1188, 0.2199, 0.2974], ["C", "2i", 0.2635, 0.0464, 0.7], ["C", "2i", 0.2473, 0.6202, 0.0916], ["C", "2i", 0.2787, 0.8876, 0.1388], ["C", "2i", 0.3248, 0.331, 0.3656], ["C", "2i", 0.3269, 0.7711, 0.3256], ["H", "2i", -0.017, 0.8384, 0.5312], ["H", "2i", 0.0232, 0.6243, 0.7924], ["H", "2i", 0.0749, 0.6308, 0.6331], ["H", "2i", 0.0851, 0.6136, 0.0923], ["H", "2i", 0.1304, 0.1521, 0.1989], ["H", "2i", 0.1161, 0.8697, 0.1399], ["H", "2i", 0.1616, 0.7598, 0.3163], ["H", "2i", 0.2047, 0.7764, 0.7813], ["H", "2i", 0.2198, 0.0774, 0.4222], ["H", "2i", 0.3207, 0.4006, 0.465], ["H", "2i", 0.2695, 0.6151, -0.0101], ["H", "2i", 0.2964, 0.8806, 0.0359], ["H", "2i", 0.3023, 0.5293, 0.1256], ["H", "2i", 0.3596, 0.405, 0.3022], ["H", "2i", 0.3628, 0.9957, 0.2073], ["H", "2i", 0.3784, 0.6783, 0.3581], ["H", "2i", 0.4109, 0.877, 0.3974], ["H", "2i", 0.4522, 0.2734, 0.3809], ["B", "2i", 0.3915, 0.2063, 0.8052], ["O", "2i", 0.0624, 0.026, 0.6998], ["O", "2i", 0.3328, 0.954, 0.6289], ["N", "2i", 0.3664, 0.7671, 0.1874], ["Br", "2i", 0.2778, 0.3742, 0.7442], ["Br", "2i", 0.346, 0.2098, 0.9945]], "relaxed_in": "r²SCAN+rVV10", "starting_structure": "a measured one from the Crystallography Open Database"}, "values": {"refractive_index_at_long_wavelengths": 1.62, "electronic_permittivity": 2.61, "refractive_index_at_589_nm": 1.63, "refractive_index_at_589_nm_by_polarisation": {"at 51° from a": 1.61, "at 36° from b": 1.64, "at 40° from a": 1.65}, "birefringence_at_long_wavelengths": 0.044, "birefringence_at_589_nm": 0.047, "abbe_number": 55, "onset_of_direct_absorption_at_1_per_μm_eV": 5.79, "onset_above_band_gap_eV": 0.04, "onset_of_direct_absorption_at_10_per_μm_eV": 5.87, "direct_absorption_at_589_nm_per_μm": 0, "efficiency_of_an_ideal_solar_cell_0.5_μm_thick_by_direct_absorption_percent": 0.0}, "ground_state": {"method": "r²SCAN+rVV10", "program": "dft", "energy_above_hull_meV_per_atom": 169, "magnetic_order": "none"}, "notes_on_the_results": {"notes": ["Every transition is moved up by 1.15 eV, which makes the least direct gap 5.77 eV, as in HSE06. The band gap in HSE06 is 5.75 eV, and without phonons nothing is absorbed between the two.", "The transition across r²SCAN+rVV10's least direct gap, at a point near k = (−0.38, 0.24, 0.48), is weak: its Kane energy 2|p|²/m is 0.01 eV, as a mean over polarisations. The first transition at that point whose mean Kane energy is 1 eV or more lies 2.62 eV higher.", "Some polarisation reaches 1 per μm at 5.77 eV, and each has done so by 6.30 eV. But they don't all reach it at once until 6.98 eV.", "Up to 13 eV, the mean ε₂, smoothed by 0.1 eV, has 6 peaks, of which the lowest in energy and the most prominent are 0.35 at 5.9 eV, 0.97 at 7.7 eV, 2.4 at 8.4 eV and 3.1 at 9.8 eV.", "The remaining notes are on the crystal's structure and ground state.", "Its volume ends 7% smaller than in the measured structure from which it began. The calculation leaves out thermal and zero-point expansion."]}, "run_times": {"this_property": ["HSE06 single point with band energies (64 atoms, 12 k-points, bands at 8 k-points): 19 s on 32 vCPUs (AMD EPYC).", "r²SCAN+rVV10 single point with independent-particle optics (64 atoms, 36 k-points, 235 bands, k·p interpolation between the k-points): 76 s on 16 vCPUs (Intel Xeon).", "r²SCAN+rVV10 single point with independent-particle optics (64 atoms, 36 k-points, 1 k-point for the optics, 103 empty bands): 55 s on 16 vCPUs (Intel Xeon).", "Together these used 45 vCPU-minutes."]}}